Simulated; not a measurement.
{"formula": "NaV2O5", "space_group": "Pmmn", "property": "effective masses", "method": {"name": "r²SCAN+U without spin–orbit coupling or phonons, as the bare bands' conductivity masses, averaged over each edge's carriers at 300 K", "program": "The DFT code and BoltzTraP2 26.3.1"}, "notes": ["A carrier's mass is the harmonic mean over directions.", "The distance to the next band is the least at one k-point, among the states within 0.1 eV of the edge.", "The moments are held in their order, which a real crystal may have lost at 300 K. Another order, even of nearly the same energy, can halve or double a heavy mass.", "Values are capped at 50 mₑ. A heavier mass is only rough, and the interpolation's noise can make it far too light.", "These masses can depend strongly on the U, and with the same U two codes differed by a quarter in one of our tests. Real carriers in such a crystal may hop as small polarons, which are left out.", "The remaining notes are on the crystal's structure and ground state.", "r²SCAN+U can choose the wrong magnetic order, or give one to a crystal that really has none.", "A U can give moments to a compound with one d electron that really has none, as it does the metal SrVO₃, and VO₂, whose ions really pair."], "caution": "Some of these results are doubtful; see the notes after them.", "structure": {"origin_choice": 2, "cell": {"a": 3.591, "b": 11.263, "c": 4.814}, "sites": [["Na", "2a", 0.25, 0.25, 0.1385], ["V", "4e", 0.25, 0.5989, 0.3915], ["O", "2b", 0.25, 0.75, 0.519], ["O", "4e", 0.25, 0.0721, 0.4863], ["O", "4e", 0.25, 0.6162, 0.0596]], "relaxed_in": "r²SCAN+U (U = 1 eV on V)", "starting_structure": "a measured one from the Crystallography Open Database"}, "values": {"electron_mass_mₑ": 34, "electron_masses_by_direction_mₑ": {"along b": 12, "along a": "over 50", "along c": "over 50"}, "electron_density_of_states_mass_mₑ": 25, "effective_density_of_conduction_states_at_300_K_per_cm3": 3e+21, "distance_to_the_next_conduction_band_of_its_spin_eV": 0.0, "hole_mass_mₑ": 6.2, "hole_masses_by_direction_mₑ": {"along a": 2.8, "along b": 8.0, "along c": "over 50"}, "hole_density_of_states_mass_mₑ": 9.5, "effective_density_of_valence_states_at_300_K_per_cm3": 7.4e+20, "distance_to_the_next_valence_band_of_its_spin_eV": 0.0}, "ground_state": {"method": "r²SCAN+U", "program": "dft", "energy_above_hull_meV_per_atom": 0, "magnetic_order": "antiferromagnetic"}, "notes_on_the_results": {"notes": ["Electrons: 12.0 mₑ along b, 310 along a and 490 along c, with a harmonic mean of 33.9. Their density-of-states mass, with all bands and valleys, is 24.5 mₑ. At the edge's own wavevector, the next band of its spin lies 0.08 eV higher. Among the states within 0.1 eV of the edge, that vertical distance falls to zero.", "Holes: 2.82 mₑ along a, 7.99 along b and 750 along c, with a harmonic mean of 6.24. Their density-of-states mass, with all bands and valleys, is 9.51 mₑ. At the edge's own wavevector, the next band of its spin lies 0.11 eV lower. Among the states within 0.1 eV of the edge, that vertical distance falls to zero.", "The gap of these bands, 0.91 eV, is well under HSE06's, 1.55, but HSE06 can overstate the gaps of such compounds, so either may be the nearer.", "The magnetic cell is twice as large as the crystal's primitive cell. That folds the bands, so the next band can be the same one, brought from another wavevector.", "The interpolation failed our checks on a uniform k-mesh of 144 points, so these masses are from one of 384, with any finer points near the band edges."], "on_the_method": {"known_error": "We have no test on magnets or on bands as narrow as its electrons' and holes', whose masses depend strongly on the functional and the U, and whose real carriers often hop as small polarons."}}, "run_times": {"this_property": ["r²SCAN+U single point with band energies, 13 runs (32 atoms, 108 k-points, spin-polarised): from 21 s (bands at 2 k-points) to 2.4 min (bands at 490 k-points) on 16 vCPUs (AMD EPYC), summing to 17 min.", "BoltzTraP2, band interpolation and Boltzmann transport, 2 runs (32 atoms, 8 bands): 3 s (257 irreducible k-points) and 12 s (1,190 irreducible k-points) on 4 vCPUs (AMD EPYC).", "Together these used 4.6 vCPU-hours."]}}